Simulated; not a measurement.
{"material": "amorphous SiO₂/largely crystalline HfO₂ with an oxide layer of 50% La and 50% W, at 10.9×10¹⁴ cations/cm²", "family": "thinner and thicker dipole layers between amorphous silica and largely crystalline hafnia", "design": {"dopant": "W", "codopant": "La", "share": 50, "cations": 12}, "added_cations_1e14_per_cm2": {"La": 5.44, "W": 5.44}, "method": "Learned potentials made this structure. NEP89 quenched the two films, and PET-MAD relaxed them, and then, with every mass set to 25 u, melted the middle of the stack at 5000 K, held it at 3200 K for 4.5 ps, cooled it to 1400 K in 9 ps and then to 100 K, and relaxed it. r²SCAN at 500 eV (PAW, Γ point, dipole correction) then relaxed it for up to 12 steps, towards 0.12 eV/Å. Atoms tagged 0 stayed where the potentials put them, and those tagged 2 moved as one body. The undoped stacks' and crystalline oxides' values were calculated beforehand in the DFT code, with the same PAW files. A threshold shift is the vacuum step of a blank, which is the same stack with a layer of HfO₂, less this stack's. The blank's layer has as many cations as this one. What HSE06 adds to the blank is taken from a blank with eight. No cell was tested for whether bonds still join the silica to the hafnia.", "check_against_measurements": "At this dose the method failed its check. With La, Al and Y, mean shifts from the blank were 0.37 V off, where predicting no shift gives 0.29, though the three came out in the measured order. From the stack with no layer, which wasn't the check's zero, they were 0.20 V off. The measured values were interpolated or scaled from other doses, and the other elements and quantities are unchecked at this one. Measured with La alone, in other stacks: −55 mV for each 10¹⁴/cm² (Suarez-Segovia et al., IEEE Electron Device Letters), and −0.35 V from a cap of unknown dose (Sato et al., VLSI Symposium 2008). No measured shift was compared for W.", "limits": "There is no silicon channel, gate metal or fixed charge, and the layer was put at the interface by hand. The potentials have no explicit long-range electrostatics. PET-MAD's energies favour large dipoles more than r²SCAN's do, so it probably exaggerates differences between layers. The slab's free faces can set its gap. The melt's height is fixed by an assumed volume for each oxide, which the added thickness mostly repeats.", "note": "This is one small glass. Its step scatters from glass to glass by 0.6 to 1.2 V, depending on the layer, so only the mean of many is a prediction. A state's shares are as the DFT code divides it among the atoms, and another division would give other shares.", "zero_of_the_shifts": "The blank only adds HfO₂ to HfO₂, which should shift nothing, yet its vacuum step lies 0.41 ± 0.05 V from that of the stack with no layer, for an unknown cause. So the zero of these shifts is unsure by about that much, and those from the blank were mostly more negative than the measured ones.", "threshold_shift_of_all_cells_V": {"mean": -0.725, "standard_error": 0.071, "cells": 125, "mean_from_the_stack_with_no_layer": -0.318}, "r2SCAN": {"vacuum_step_hafnia_less_silica_eV": -0.875, "slab_gap_eV": 3.361, "highest_filled_state_shares": {"O": 0.95, "Si": 0.0, "Hf": 0.04, "La": 0.01, "W": 0.0}, "lowest_empty_state_shares": {"O": 0.39, "Si": 0.01, "Hf": 0.02, "La": 0.01, "W": 0.57}, "threshold_shift_V": 0.314, "largest_force_left_eV_per_angstrom": 0.257, "dopants": {"La": {"effective_coordination_number": 5.71, "oxygen_bond_angstrom": 2.453, "share_of_its_oxygens_on_Si": 0.19, "share_of_its_oxygens_on_Hf": 0.63}, "W": {"effective_coordination_number": 4.57, "oxygen_bond_angstrom": 1.837, "share_of_its_oxygens_on_Si": 0.12, "share_of_its_oxygens_on_Hf": 0.46}}, "Si_O_Si_bridges": 44, "oxygens_on_one_Si": 8, "O_O_bonds": 0}, "structure_from_the_learned_potentials": {"cell_angstrom": [10.5, 10.5, 32.0], "elements": "O O Si Si Si O O O Si O O Si O O Si O Si O Si Si O O O O O Si O Si O O O O Si O Si Si O O Si O O O O Si O O O O O O Si O O Si O O O O O O Si O Si O Si Si O O O Si Si O O O O O O O Hf O O Hf O Hf O Hf Hf O Hf O Hf Hf O O Hf O O O Hf O O O O O O Hf O O Hf O O Hf O O Hf O Hf O Hf O Hf Hf Hf O Hf O Hf O O O Hf O O O O O O O O O Hf O O Hf O O O O O La W O O O La O O La O La O La O O W O O W O O W O La O O O O W W O O O O", "tags": "111000111001100110111010000111100000001000100111101011110011111010111000221111211121221112211211222122211221112111112111122122111212121122111112111111111111111111111111111111111111111", "positions_angstrom": [[5.28, 0.21, 11.211], [9.829, 0.759, 10.389], [0.775, 6.259, 11.087], [5.177, 0.056, 6.872], [10.236, 8.836, 7.258], [8.065, 0.122, 8.571], [3.311, 9.378, 12.505], [1.131, 4.832, 11.752], [7.705, 2.322, 13.692], [1.141, 4.42, 7.651], [4.697, 5.555, 5.691], [1.8, 8.816, 12.709], [1.804, 2.904, 10.138], [2.021, 5.082, 5.286], [1.091, 3.98, 6.085], [1.647, 1.085, 14.606], [4.896, 9.692, 12.412], [6.965, 6.523, 6.834], [9.049, 10.003, 9.704], [4.834, 5.012, 9.469], [1.135, 6.278, 9.505], [5.476, 10.496, 8.435], [8.072, 6.678, 9.264], [4.266, 1.364, 6.473], [8.49, 2.088, 6.842], [3.159, 6.142, 5.817], [2.283, 10.496, 5.501], [5.426, 0.936, 9.767], [0.484, 2.125, 12.178], [1.958, 0.45, 10.596], [5.079, 6.519, 10.058], [9.384, 10.019, 6.462], [2.674, 8.983, 6.015], [4.204, 9.258, 6.592], [2.622, 1.268, 6.485], [8.585, 3.684, 6.498], [8.774, 4.814, 7.679], [2.877, 6.382, 7.404], [2.502, 1.553, 9.54], [6.706, 0.15, 6.265], [2.934, 7.616, 5.133], [1.292, 8.655, 6.846], [1.656, 3.513, 15.619], [8.154, 0.487, 6.993], [1.854, 2.555, 5.906], [8.349, 9.229, 10.92], [3.258, 4.782, 9.327], [8.093, 4.268, 10.491], [5.465, 4.104, 10.645], [9.471, 7.399, 7.065], [6.843, 3.267, 10.84], [7.084, 4.106, 5.907], [7.167, 6.357, 11.751], [0.553, 0.69, 11.412], [6.68, 1.974, 9.873], [5.658, 8.349, 11.873], [10.009, 3.853, 5.652], [5.543, 4.683, 8.055], [1.537, 7.476, 11.821], [9.676, 6.386, 11.289], [8.278, 5.886, 10.659], [4.205, 3.835, 14.874], [1.526, 3.284, 11.709], [2.164, 1.002, 8.045], [5.606, 6.785, 11.567], [2.068, 5.464, 8.467], [0.561, 9.873, 12.38], [4.079, 1.824, 9.607], [6.663, 2.104, 14.96], [8.352, 6.4, 7.697], [6.032, 5.204, 6.581], [10.206, 9.215, 8.838], [9.245, 3.229, 25.222], [1.739, 10.09, 24.604], [9.757, 1.614, 23.326], [2.546, 7.649, 16.678], [4.595, 0.6, 19.827], [2.685, 5.934, 14.44], [3.181, 8.49, 25.052], [4.423, 1.175, 23.24], [7.525, 4.365, 23.234], [8.586, 8.631, 21.494], [9.823, 8.574, 26.867], [5.796, 3.68, 23.951], [1.77, 1.495, 26.528], [2.95, 1.454, 24.866], [6.747, 0.698, 19.529], [4.885, 5.663, 24.013], [5.586, 0.531, 15.553], [3.999, 3.272, 25.018], [8.556, 1.311, 25.018], [0.521, 10.424, 22.841], [9.689, 10.37, 21.275], [6.68, 4.646, 25.763], [5.789, 10.304, 23.949], [0.402, 8.044, 18.772], [9.636, 6.924, 24.981], [7.082, 7.637, 26.794], [5.807, 6.51, 25.842], [9.931, 5.824, 14.534], [9.75, 10.065, 24.727], [1.374, 3.446, 24.729], [1.85, 8.542, 26.682], [6.701, 1.844, 24.27], [5.004, 9.1, 22.147], [0.496, 6.816, 26.442], [1.593, 6.706, 24.744], [4.477, 6.53, 21.315], [5.834, 7.25, 22.744], [2.19, 4.868, 22.74], [1.762, 4.921, 26.752], [3.837, 1.808, 18.292], [2.154, 0.827, 18.287], [4.766, 3.807, 22.143], [0.981, 6.866, 15.324], [4.325, 9.623, 16.62], [8.589, 5.134, 24.983], [7.355, 6.908, 21.498], [0.446, 3.193, 22.893], [8.153, 4.717, 16.654], [0.839, 6.75, 22.795], [2.893, 5.066, 25.043], [0.381, 3.278, 26.423], [1.95, 9.988, 21.364], [8.252, 8.433, 25.388], [9.765, 1.313, 26.71], [3.283, 8.556, 21.182], [10.045, 5.084, 23.213], [10.336, 8.457, 22.802], [7.249, 10.227, 25.386], [3.267, 4.965, 21.07], [9.786, 5.104, 26.763], [9.934, 6.723, 21.087], [5.266, 8.282, 24.605], [7.279, 6.804, 24.36], [10.376, 3.303, 21.015], [3.811, 6.657, 26.104], [4.177, 10.414, 25.29], [4.65, 6.098, 12.689], [5.996, 7.726, 17.755], [4.525, 1.886, 21.419], [7.429, 9.112, 23.048], [7.307, 10.209, 16.168], [0.557, 10.163, 26.316], [2.742, 7.991, 23.121], [1.878, 6.883, 20.981], [9.468, 5.598, 18.97], [6.474, 1.783, 21.171], [1.851, 1.673, 22.985], [0.105, 1.19, 19.561], [4.45, 5.551, 14.489], [4.266, 1.183, 13.767], [0.842, 5.742, 17.08], [10.288, 8.263, 16.072], [1.394, 9.982, 16.464], [8.448, 0.897, 13.501], [3.674, 8.261, 19.082], [8.425, 4.732, 21.13], [2.691, 3.115, 12.839], [8.469, 2.016, 16.756], [7.834, 7.177, 15.255], [8.352, 8.518, 17.289], [0.227, 3.041, 17.917], [5.799, 9.832, 13.792], [0.439, 6.438, 19.474], [4.74, 6.564, 15.941], [3.781, 1.631, 16.173], [4.268, 8.009, 17.387], [1.815, 5.12, 19.323], [9.914, 0.265, 17.414], [1.526, 4.074, 17.301], [6.921, 2.788, 12.363], [8.108, 9.21, 13.143], [3.247, 3.725, 17.693], [8.631, 3.529, 14.277], [5.872, 1.374, 17.723], [8.292, 1.844, 19.032], [8.159, 5.386, 15.043], [3.009, 2.196, 14.47], [1.604, 8.495, 14.256], [3.461, 3.039, 20.102], [7.666, 9.414, 19.798], [6.444, 5.16, 14.355]]}, "structure_after_r2SCAN": {"cell_angstrom": [10.5, 10.5, 32.0], "elements": "O O Si Si Si O O O Si O O Si O O Si O Si O Si Si O O O O O Si O Si O O O O Si O Si Si O O Si O O O O Si O O O O O O Si O O Si O O O O O O Si O Si O Si Si O O O Si Si O O O O O O O Hf O O Hf O Hf O Hf Hf O Hf O Hf Hf O O Hf O O O Hf O O O O O O Hf O O Hf O O Hf O O Hf O Hf O Hf O Hf Hf Hf O Hf O Hf O O O Hf O O O O O O O O O Hf O O Hf O O O O O La W O O O La O O La O La O La O O W O O W O O W O La O O O O W W O O O O", "tags": "111000111001100110111010000111100000001000100111101011110011111010111000221111211121221112211211222122211221112111112111122122111212121122111112111111111111111111111111111111111111111", "positions_angstrom": [[5.349, 0.225, 11.204], [9.767, 0.717, 10.447], [0.769, 6.251, 11.049], [5.177, 0.056, 6.872], [10.236, 8.836, 7.258], [8.065, 0.122, 8.571], [3.298, 9.41, 12.415], [1.179, 4.84, 11.716], [7.692, 2.435, 13.759], [1.141, 4.42, 7.651], [4.697, 5.555, 5.691], [1.816, 8.795, 12.637], [1.769, 2.905, 10.066], [2.021, 5.082, 5.286], [1.091, 3.98, 6.085], [1.684, 0.975, 14.357], [4.895, 9.696, 12.373], [6.965, 6.523, 6.834], [9.034, 9.973, 9.693], [4.83, 4.999, 9.47], [1.108, 6.277, 9.465], [5.476, 10.496, 8.435], [8.066, 6.689, 9.252], [4.266, 1.364, 6.473], [8.49, 2.088, 6.842], [3.159, 6.142, 5.817], [2.283, 10.496, 5.501], [5.438, 0.944, 9.762], [0.452, 2.16, 12.123], [1.924, 0.46, 10.586], [5.084, 6.499, 10.042], [9.384, 10.019, 6.462], [2.674, 8.983, 6.015], [4.204, 9.258, 6.592], [2.622, 1.268, 6.485], [8.585, 3.684, 6.498], [8.774, 4.814, 7.679], [2.877, 6.382, 7.404], [2.496, 1.55, 9.534], [6.706, 0.15, 6.265], [2.934, 7.616, 5.133], [1.292, 8.655, 6.846], [1.818, 3.394, 15.42], [8.154, 0.487, 6.993], [1.854, 2.555, 5.906], [8.318, 9.144, 10.842], [3.251, 4.774, 9.327], [8.091, 4.274, 10.455], [5.454, 4.076, 10.64], [9.471, 7.399, 7.065], [6.851, 3.275, 10.831], [7.084, 4.106, 5.907], [7.161, 6.342, 11.73], [0.534, 0.694, 11.419], [6.695, 1.982, 9.862], [5.597, 8.347, 11.787], [10.009, 3.853, 5.652], [5.543, 4.683, 8.055], [1.533, 7.498, 11.712], [9.676, 6.347, 11.27], [8.269, 5.892, 10.64], [4.353, 3.688, 14.688], [1.526, 3.285, 11.64], [2.164, 1.002, 8.045], [5.601, 6.78, 11.555], [2.068, 5.464, 8.467], [0.558, 9.863, 12.378], [4.073, 1.807, 9.623], [6.628, 2.069, 14.964], [8.352, 6.4, 7.697], [6.032, 5.204, 6.581], [10.206, 9.215, 8.838], [9.117, 2.703, 25.065], [1.612, 9.564, 24.447], [9.579, 1.072, 23.164], [2.565, 7.552, 16.59], [4.663, 0.244, 19.668], [2.791, 5.839, 14.37], [3.054, 7.964, 24.895], [4.332, 0.682, 23.031], [7.394, 3.84, 23.076], [8.426, 8.187, 21.278], [9.696, 8.047, 26.71], [5.675, 3.176, 23.842], [1.642, 0.969, 26.372], [2.823, 0.927, 24.709], [6.768, 0.425, 19.312], [4.766, 5.15, 23.879], [5.604, 0.429, 15.494], [3.871, 2.746, 24.861], [8.429, 0.784, 24.861], [0.385, 9.882, 22.672], [9.61, 9.916, 21.099], [6.553, 4.12, 25.606], [5.652, 9.782, 23.802], [-0.154, 7.43, 18.756], [9.508, 6.397, 24.824], [6.955, 7.11, 26.636], [5.679, 5.984, 25.685], [10.077, 5.817, 14.279], [9.622, 9.539, 24.57], [1.247, 2.919, 24.572], [1.723, 8.015, 26.525], [6.574, 1.324, 24.115], [4.866, 8.586, 22.019], [0.368, 6.29, 26.285], [1.466, 6.179, 24.586], [4.337, 6.042, 21.187], [5.734, 6.741, 22.568], [2.057, 4.383, 22.599], [1.635, 4.394, 26.594], [3.827, 1.477, 18.176], [2.197, 0.435, 18.211], [4.66, 3.373, 22.017], [1.122, 6.712, 15.261], [4.347, 9.46, 16.548], [8.462, 4.607, 24.826], [7.241, 6.445, 21.289], [0.262, 2.646, 22.796], [8.342, 5.699, 16.551], [0.681, 6.192, 22.656], [2.766, 4.54, 24.886], [0.254, 2.752, 26.266], [1.83, 9.485, 21.205], [8.125, 7.907, 25.232], [9.638, 0.787, 26.553], [3.148, 8.043, 21.061], [9.923, 4.519, 23.158], [10.16, 7.904, 22.545], [7.122, 9.7, 25.229], [3.13, 4.49, 20.937], [9.658, 4.578, 26.606], [9.794, 5.926, 20.999], [5.139, 7.755, 24.448], [7.155, 6.298, 24.191], [10.259, 2.756, 20.897], [3.684, 6.13, 25.947], [4.05, 9.888, 25.133], [4.677, 6.058, 12.671], [6.084, 7.671, 17.56], [4.534, 1.49, 21.256], [7.298, 8.665, 22.829], [7.377, 10.124, 16.048], [0.43, 9.637, 26.159], [2.588, 7.479, 22.979], [1.72, 6.392, 20.816], [9.428, 4.749, 18.842], [6.496, 1.629, 20.898], [1.683, 1.137, 22.865], [0.129, 0.777, 19.434], [4.552, 5.424, 14.464], [4.344, 1.109, 13.618], [0.906, 5.475, 16.965], [10.431, 8.103, 15.97], [1.536, 9.835, 16.229], [8.58, 1.086, 13.688], [3.741, 7.873, 19.003], [8.202, 3.99, 20.922], [2.742, 3.033, 12.694], [8.643, 1.635, 16.535], [8.017, 7.471, 14.582], [8.469, 8.291, 17.112], [0.366, 2.628, 17.61], [5.816, 9.754, 13.75], [0.212, 5.817, 19.386], [4.672, 6.244, 16.094], [3.724, 1.431, 16.034], [4.33, 7.81, 17.297], [1.712, 4.612, 19.19], [9.994, -0.07, 17.285], [1.615, 3.8, 17.158], [6.977, 2.825, 12.37], [8.154, 9.349, 13.067], [3.317, 3.44, 17.612], [8.514, 3.699, 14.416], [5.841, 1.154, 17.586], [8.342, 1.54, 18.833], [8.305, 5.667, 14.821], [3.046, 2.091, 14.31], [1.711, 8.381, 14.165], [3.357, 2.57, 19.989], [7.599, 9.11, 19.608], [6.49, 5.344, 14.37]]}, "run_times": ["melt and quench of 2 cells with the learned potential PET-MAD, 64 runs (183 atoms): 2,870 to 6,989 s each on 4 vCPUs (AMD EPYC, Intel Xeon).", "r²SCAN relaxation, 127 runs (183 atoms): 169 to 1,057 s each on 16 vCPUs (AMD EPYC, Intel Xeon).", "HSE06 single point, 3 runs (183 atoms): 567 to 1,254 s each on 16 vCPUs (AMD EPYC, Intel Xeon)."]}